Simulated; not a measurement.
{"formula": "Ba2BiAlS5", "space_group": "Pnma", "property": "refractive index and optical absorption", "method": {"name": "r²SCAN+rVV10 by independent particles, moved to HSE06's gap, without excitons, local fields, phonons or spin–orbit coupling", "program": "dft", "known_error": "In our tests on 54 crystals with direct gaps over 1.2 eV, it missed the refractive index measured below the gap by 3% on average, while Abbe numbers were about a quarter too high, and absorption near the edge was often only half the measured."}, "notes": ["If p, d or f levels of Bi form a band edge, spin–orbit coupling mixes them, which can brighten a weak or forbidden transition, though not one that parity forbids.", "The onsets share the error of HSE06's gap. In our tests on 56 compounds of Tl, Pb or Bi, HSE06 without spin–orbit coupling missed the measured gap by 0.5 eV on average, and was usually too wide.", "Coordinates of k are in the reciprocal axes of the conventional cell.", "The remaining notes are on the crystal's structure and ground state.", "Without spin–orbit coupling, the gap in r²SCAN+rVV10 of a compound of Pb, Bi or Po can be far wider than the real one, as it is in PbTe and Bi₂Te₃.", "With spin–orbit coupling a gap in r²SCAN+rVV10 is usually too narrow, so it needn't be nearer the real one than the gap without."], "caution": "Some of these results are doubtful; see the notes after them.", "values": {"refractive_index_at_long_wavelengths": 2.37, "electronic_permittivity": 5.63, "refractive_index_at_589_nm": 2.5, "refractive_index_at_589_nm_by_polarisation": {"along a": 2.46, "along b": 2.55, "along c": 2.5}, "birefringence_at_long_wavelengths": 0.062, "birefringence_at_589_nm": 0.083, "abbe_number": 14, "onset_of_direct_absorption_at_1_per_μm_eV": 3.63, "onset_above_band_gap_eV": 0.31, "onset_of_direct_absorption_at_10_per_μm_eV": 3.78, "direct_absorption_at_589_nm_per_μm": 0, "efficiency_of_an_ideal_solar_cell_0.5_μm_thick_by_direct_absorption_percent": 0.8}, "structure": {"cell": {"a": 12.151, "b": 8.916, "c": 8.901}, "sites": [["Ba", "8d", 0.1774, 0.0094, 0.114], ["Bi", "4c", 0.4842, 0.25, 0.9595], ["Al", "4c", 0.4054, 0.25, 0.3246], ["S", "4c", 0.0046, 0.25, 0.9695], ["S", "4c", 0.2265, 0.25, 0.3781], ["S", "4c", 0.2859, 0.25, 0.869], ["S", "8d", 0.0549, 0.5506, 0.6768]], "relaxed_in": "r²SCAN+rVV10", "starting_structure": "a guess, made by putting other elements into another crystal's structure, and relaxing or resizing it with learned potentials"}, "ground_state": {"method": "r²SCAN+rVV10", "program": "dft", "energy_above_hull_meV_per_atom": 0, "magnetic_order": "none"}, "notes_on_the_results": {"notes": ["Every transition is moved up by 0.56 eV, which makes the least direct gap 3.40 eV, as in HSE06. The band gap in HSE06 is 3.32 eV, and without phonons nothing is absorbed between the two.", "The transition across r²SCAN+rVV10's least direct gap, at a point near k = (0, 0, 0.31), is forbidden or nearly so: its Kane energy 2|p|²/m is under 0.01 eV. The first transition at that point whose mean Kane energy is 1 eV or more lies 0.57 eV higher.", "The polarisations' onsets lie close together: their spread, from where one reaches 1 per μm to where all do, is 0.05 eV.", "Up to 10 eV, the mean ε₂, smoothed by 0.1 eV, has peaks of 7.8 at 4.9 eV and 8.8 at 6.4 eV.", "Spin–orbit coupling, which is left out, narrows the least direct gap by 0.41 eV, and may move the onsets by as much. A solar cell's efficiency could be far from this one.", "The remaining notes are on the crystal's structure and ground state.", "The ground state's band edges weren't searched for again with spin–orbit coupling, so its gap with that may be too wide."]}, "run_times": {"this_property": ["HSE06 single point with band energies (36 atoms, 8 k-points, bands at 5 k-points): 32 s on 32 vCPUs (AMD EPYC).", "r²SCAN+rVV10 single point with independent-particle optics (36 atoms, 24 k-points, 348 bands, k·p interpolation between the k-points): 88 s on 16 vCPUs (AMD EPYC).", "r²SCAN+rVV10 single point with independent-particle optics (36 atoms, 24 k-points, 1 k-point for the optics, 114 empty bands): 40 s on 16 vCPUs (AMD EPYC).", "Together these used 51 vCPU-minutes."]}}